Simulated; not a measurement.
{"formula": "HfTiS4", "space_group": "P2/m", "property": "Bader charges", "method": {"name": "r²SCAN+rVV10, with Bader's analysis of the density", "program": "our DFT code", "known_error": "In our tests on over 100 crystals, our DFT code's and VASP's mean charges of an element differed by 0.01 e in the median, and by about 0.3 e at most, in perchlorates, where our DFT code's match a calculation with all the electrons."}, "notes": ["Sites are numbered by element in the order of the structure's list, and are given only where an element's atoms differ by 0.05 e or more.", "A Bader charge is not an oxidation state: in a salt it's usually smaller, and in an alloy it also counts how the atoms share the space.", "Our own script averages the atoms' charges, and gives any maximum of the density on a bond between two like atoms of a non-metal or metalloid to those atoms.", "The values leave out spin–orbit coupling."], "caution": "The crystal's structure or ground state is in some doubt; see the notes after the results.", "structure": {"cell": {"a": 6.107, "b": 3.527, "c": 5.803, "beta": 90.07}, "sites": [["Hf", "1a", 0, 0, 0], ["Ti", "1e", 0.5, 0.5, 0], ["S", "2m", 0.344, 0, 0.2415], ["S", "2n", 0.1769, 0.5, 0.7517]], "relaxed_in": "r²SCAN+rVV10", "starting_structure": "a calculated one from the Alexandria database"}, "values": {"mean_charges_e": {"Hf": 2.21, "Ti": 1.88, "S": -1.02}, "charges_of_unlike_sites_e": {"S1": -1.0, "S2": -1.05}, "mean_basin_volumes_Å3": {"Hf": 11.8, "Ti": 8.8, "S": 26.1}}, "ground_state": {"method": "r²SCAN+rVV10", "program": "our DFT code", "energy_above_hull_meV_per_atom": 18, "magnetic_order": "none"}, "notes_on_the_results": {"notes": ["The remaining notes are on the crystal's structure and ground state.", "At its size, the gap in r²SCAN+rVV10 is typically 20 to 40% too narrow, by our tests, and can be under half the real one."]}, "run_times": {"this_property": ["Our DFT code, r²SCAN+rVV10 single point with Bader charges (6 atoms, 288 k-points): 17 s on 4 vCPUs (AMD EPYC)."]}}